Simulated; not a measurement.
{"formula": "ZnS", "space_group": "P6_3mc", "property": "vacancy", "of": {"defect": "S vacancy", "charge": 0}, "method": {"name": "r²SCAN supercell, relaxed in a fixed cell", "program": "dft", "known_error": "In 25 pure metals the vacancy's energy was 0.3 eV from the measured one on average and up to 1.1 eV off, and five vacancies other than O's in compounds with a gap were 0.2 to 1.1 eV too low; no alloy or metallic compound was checked, and of magnetic compounds only two oxides, whose O vacancies were 0.3 and 0.9 eV too high."}, "notes": ["It is in a supercell of 72 atoms that repeats every 11.4 Å.", "In the compound the chemical potential of S is at most its element's, and wherever it is lower, the vacancy costs less by as much.", "Only the neutral defect was calculated, though in a crystal with a gap a charged one may cost less.", "The remaining notes are on the crystal's structure and ground state.", "The gap in r²SCAN is typically 20 to 30% too narrow, by our tests."], "structure": {"cell": {"a": 3.806, "c": 6.245}, "sites": [["Zn", "2b", "1/3", "2/3", 0], ["S", "2b", "1/3", "2/3", 0.3743]], "relaxed_in": "r²SCAN", "starting_structure": "a measured one from the Crystallography Open Database"}, "values": {"formation_energy_with_its_atom_put_in_its_element_eV": 4.07, "the_same_with_no_atom_moved_eV": 4.6, "element_as": "orthorhombic S₈ (space group Fddd)", "change_of_net_moment_muB": 0.0}, "ground_state": {"method": "r²SCAN", "program": "dft", "energy_above_hull_meV_per_atom": 0, "magnetic_order": "none"}, "notes_on_the_results": {"notes": ["Relaxing moves the nearest atoms: 4 Zn by between 0.51 Å inwards and 0.46 Å outwards. The distances that shorten by 0.4 Å or more, to under 3.6 Å, are 3 Zn–Zn from 3.81 to 2.93 Å.", "The crystal's gap in r²SCAN is 2.78 eV, and the vacancy leaves no level deep in it, and no free electrons or holes. Its filled levels lie in the valence band or near it, so any electrons that it frees lie that low, which doesn't rule out a deep donor.", "A learned potential (PET-OMat) gave DFT its first guess. It also pushed the atoms around this vacancy to look for other minima, and found two low ones. One of those led DFT to the form that counts. Such a search can miss a still lower one. Also relaxed: the same site from its first guess, 0.08 eV higher (its largest move is Zn's 0.54 Å and its shortest new contact is Zn–Zn at 3.18 Å)."]}, "run_times": {"this_property": ["The learned potential PET-OMat, relaxations of a supercell with a vacancy (71 atoms, 1 defect position): 34 s on 16 vCPUs (Intel Xeon).", "r²SCAN relaxation in a fixed cell, 5 runs (2×2×2 k-mesh): from 27 s (71 atoms, 6 steps) to 39 s (71 atoms, 9 steps) on 16 vCPUs (AMD EPYC), summing to 2.7 min.", "r²SCAN single point, 11 runs (71 atoms): from 14 s (2×2×2 k-mesh) to 51 s (3×3×3 k-mesh) on 16 vCPUs (AMD EPYC), summing to 6.2 min.", "r²SCAN single point, 2 runs (4 atoms): 5 s (144 k-points) and 6 s (486 k-points) on 4 vCPUs (AMD EPYC).", "Together these used 2.5 vCPU-hours.", "Its runs, timed or not, include those on the perfect crystal, but not any shared ones behind its element's energy."]}}